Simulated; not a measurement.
{"formula": "Er2OS2", "space_group": "P2_1/c", "property": "orbital make-up of the electronic states", "method": {"name": "r²SCAN, with Löwdin's projections of the states", "program": "our DFT code", "known_error": "In our tests on 61 crystals, our DFT code and VASP agreed within 0.05 eV on a centre and 1 point on a share nine times in ten, but another choice of orbitals often changes a share by 10 to 60% of itself, and typically moves a centre by 0.1 eV, or by 0.3 for an early metal's d and 0.7 for a metal's p."}, "notes": ["Our DFT code projects the states on free atoms' orbitals, made orthogonal by Löwdin's method, and our own script averages over energy, so counts and shares are approximate.", "A shell's centre is the mean energy of the middle 80% of its filled states, over all its element's atoms, and its marks are the means around their 10% and 90% points. Its count includes its share of the bonds, so a formally empty shell has one too.", "What a shell has below the lowest energy that is counted, as in the 2s bands of N, O and F, is left out, so its count can be short.", "Energies are from the valence-band top, and states are counted down to −12 eV. A shell may have gaps between its marks, so its centre is a mean and needn't be a level. Weight in a distant band can pull a mark far out, and the centre too.", "The shares of the highest filled and the lowest empty state are means over any states that are degenerate with them. Those within 0.3 eV can differ, since a flatter band nearby can outweigh that state.", "The rest of the states lies in shells that aren't named, such as most elements' outer s, or in no orbital, as between the atoms. Most metals' empty p shells aren't projected on, so their neighbours' counts and shares take in part of that weight.", "The d shell of Er is wide enough to take in part of the neighbours' states, so its weight in the filled states can be too high.", "The remaining notes are on the crystal's structure and ground state.", "Er is calculated as trivalent, with its 4f electrons held in the core, so their moment and levels are left out. Its PAW file is pslibrary's, regenerated with an added f projector that was set by agreement with VASP.", "The gap in r²SCAN is usually too narrow, but the 4f levels that are left out, above all Pr's and Tb's, can really lie inside a wide gap, and make the real one narrower still."], "structure": {"cell": {"a": 8.181, "b": 6.801, "c": 6.789, "beta": 99.55}, "sites": [["Er", "4e", 0.0753, 0.1453, 0.3236], ["Er", "4e", 0.3608, 0.5534, 0.2501], ["O", "4e", 0.1164, 0.087, 0.6499], ["S", "4e", 0.1809, 0.6321, 0.5786], ["S", "4e", 0.4242, 0.2227, 0.4694]], "relaxed_in": "r²SCAN", "starting_structure": "a calculated one from the Materials Project"}, "values": {"filled_shells": {"Er 5d": {"electrons_per_atom": 1.6, "centre_eV": -3.37, "lower_mark_eV": -9.8, "upper_mark_eV": -1.0}, "O 2p": {"electrons_per_atom": 4.9, "centre_eV": -3.28, "lower_mark_eV": -4.4, "upper_mark_eV": -1.6}, "S 3p": {"electrons_per_atom": 4.8, "centre_eV": -1.83, "lower_mark_eV": -3.6, "upper_mark_eV": -0.5}}, "shares_within_0.3_eV_of_the_valence_band_top_percent": {"S 3p": 85, "Er 5d": 7, "O 2p": 5, "the rest": 2}, "shares_within_0.3_eV_of_the_conduction_band_bottom_percent": {"Er 5d": 82, "S 3p": 6, "O 2p": 2, "the rest": 10}, "shares_of_the_highest_filled_state_percent": {"S 3p": 86, "O 2p": 7, "Er 5d": 6, "the rest": 2}, "shares_of_the_lowest_empty_state_percent": {"Er 5d": 86, "S 3p": 5, "O 2p": 2, "the rest": 7}}, "ground_state": {"method": "r²SCAN", "program": "our DFT code", "energy_above_hull_meV_per_atom": 16, "magnetic_order_without_4f_moments": "none"}, "run_times": {"this_property": ["Our DFT code, r²SCAN single point with density of states (20 atoms, 48 k-points, 504-point k-mesh for the density of states): 48 s on 16 vCPUs (AMD EPYC)."]}}